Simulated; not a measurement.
{"formula": "Sr3SnSe4", "space_group": "Pmm2", "property": "piezoelectric response", "method": {"name": "r²SCAN+rVV10, from the Berry phases and stresses of strained cells, the Born charges and the vibrations at Γ, at 0 K, with the response to a field in r²SCAN", "program": "dft", "known_error": "In our tests of r²SCAN on three crystals like wurtzite, d₃₃ was 2 to 20% from the measured one, and a soft crystal's coefficients, or those whose electrons' and atoms' parts largely cancel, can be much further off."}, "notes": ["The coefficients are the independent ones of one domain, in Voigt's notation, with x along a and y in the plane of a and b. e is for a held strain, and d for a free crystal. Both change sign in the inverted crystal.", "The values leave out spin–orbit coupling."], "caution": "The crystal's structure or ground state is in some doubt; see the notes after the results.", "values": {"largest_longitudinal_e_C_per_m2": 0.96, "largest_longitudinal_d_pC_per_N": 10.5, "largest_shear_d_pC_per_N": 23.3, "size_of_hydrostatic_d_pC_per_N": 6.4, "largest_longitudinal_g_mV_m_per_N": 61.3, "largest_thickness_coupling_k2_percent": 3.6, "largest_shear_thickness_coupling_k2_percent": 6.3, "largest_clamped_film_e31f_C_per_m2": 0.61, "largest_harvesting_figure_GPa": 1.5, "e_C_per_m2": {"e15": 1.01, "e24": -0.04, "e31": 0.11, "e32": 0.11, "e33": 0.57}, "d_pC_per_N": {"d15": 23.3, "d24": -2.2, "d31": -2.9, "d32": 0.3, "d33": 8.9}, "elastic_constants_GPa": {"C11": 84.1, "C12": 14.2, "C13": 38.9, "C22": 112, "C23": 12.9, "C33": 76.0, "C44": 16.5, "C55": 43.4, "C66": 17.9}}, "structure": {"cell": {"a": 4.365, "b": 12.399, "c": 4.412}, "sites": [["Sr", "1a", 0, 0, 0], ["Sr", "2h", 0.5, 0.2528, 0.4968], ["Sn", "1b", 0, 0.5, 0.014], ["Se", "1c", 0.5, 0, 0.4998], ["Se", "1d", 0.5, 0.5, 0.4311], ["Se", "2g", 0, 0.2526, 0.9985]], "relaxed_in": "r²SCAN+rVV10", "starting_structure": "a calculated one from the Open Quantum Materials Database"}, "ground_state": {"method": "r²SCAN+rVV10", "program": "dft", "energy_above_hull_meV_per_atom": 20, "magnetic_order": "none"}, "notes_on_the_results": {"notes": ["The longitudinal e is largest in size along (x, y, z) = (0.74, 0.00, 0.68), at +0.96 C/m². Of that, −0.25 comes from the electrons with the atoms held, and +1.21 from the atoms' shifts, to which the vibration at 64 cm⁻¹ (57% Sn and 36% Se, by kinetic energy) gives +0.70.", "A plate's most nearly longitudinal thickness vibration has a coupling k² of up to 3.6%, with the plate's normal along (x, y, z) = (0.56, 0.00, 0.83). Along it, the static permittivity with the cell held is 23.4, and the stiffness against stretching is 98 GPa. A shear thickness vibration's k² is up to 6.3%, with the normal along a. Its motion is along (x, y, z) = (0.00, 0.00, 1.00), with an e of 1.01 C/m² in size and a stiffness at zero field of 43.4 GPa. The static permittivity along that normal is 39.5.", "In a film that its substrate holds in the plane, the transverse coefficient e₃₁,f, which is the charge on its faces for a stretch in the plane, is up to 0.61 C/m² in size, with the film's normal along (x, y, z) = (0.72, 0.00, 0.69). With that normal, e₃₁,f is −0.61 C/m² for a stretch along (x, y, z) = (−0.69, 0.00, 0.72), against −0.04 for one across that. Of the −0.61, +0.16 comes from the electrons with the atoms held, and −0.77 from the atoms' shifts, which follow the vibration at 64 cm⁻¹ (57% Sn and 36% Se, by kinetic energy). The harvesting figure e₃₁,f²/ε is up to 1.5 GPa, with the normal along (x, y, z) = (0.69, 0.00, 0.73), where e₃₁,f is 0.60 C/m² in size and the film's relative permittivity is 28.1.", "In size, the largest longitudinal d is 10.5 pC/N, along (x, y, z) = (0.64, 0.00, 0.77). The largest voltage coefficient g of a plate with electrodes on its faces, which is d over the free crystal's permittivity, both along its normal, is 61.3 mV m/N, along c. The largest shear coefficient of any cut is 23.3 pC/N in size, with the field along a, and the shear in a plane that contains the field. The hydrostatic coefficient, which is the polarisation that an equal pressure on all sides gives, is 6.4 pC/N in size. For a field along the polar axis, in whichever sense gives the larger result, the least of the three principal strain coefficients is −2.9 pC/N.", "The remaining notes are on the crystal's structure and ground state.", "At its size, the gap in r²SCAN+rVV10 is typically 20 to 40% too narrow, by our tests, and can be under half the real one."]}, "run_times": {"this_property": ["r²SCAN+rVV10 finite-difference Γ-point phonons with their ground state (8 atoms, 100 k-points): 75 s on 16 vCPUs (AMD EPYC).", "r²SCAN DFPT permittivity and Born charges with their ground state (8 atoms, 100 k-points, 243-point k-mesh for the density and further k-points of its own for the field's response): 90 s on 16 vCPUs (AMD EPYC).", "r²SCAN+rVV10 single point with Berry-phase polarisation, 7 runs (8 atoms, 440 k-points): 15 to 22 s each on 16 vCPUs (AMD EPYC), summing to 2.3 min.", "Together these used 81 vCPU-minutes."]}}